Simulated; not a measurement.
{"material": "amorphous Fe₇₃B₁₅W₇Co₅", "family": "amorphous magnets", "design": {"base": "Fe", "second": "W", "second_percent": 7, "third": "B", "third_percent": 15, "fourth": "Co", "fourth_percent": 5}, "nominal_atomic_percent": {"B": 15.0, "Co": 5.0, "Fe": 73.0, "W": 7.0}, "method": "One cell of this glass, which learned potentials quenched from the melt and DFT then relaxed. One cell's values scatter about the glass's. So fast a quench leaves more disorder than a real glass has, and the composition may really crystallise or unmix. VASP then calculated the cells in r²SCAN at one k-point, with collinear spin from a ferromagnetic start. A cell counts as relaxed if no force is over 0.15 eV/Å. A learned potential proposes how the ions follow a strain, and directions in which it slides are pinned. That can leave one cell's modulus a fifth too high. The moduli are Voigt's averages, an upper bound. Neighbours are counted within the mean of their solid-angle shells (but within 0.4 Å of the sum of their covalent radii for a pair of B or P with B, Si, P or Ge), and their means are over the atoms. The mean bond length averages each kind of bond's median. The formation energy is from the elements' crystals and molecules, whose runs had their own cutoff and k-meshes, with no correction.", "check_against_measurements": {"summary": "Against 43 measurements on amorphous films, ribbons and bulk glasses of Fe, Co and Ni, this method's saturation magnetisation was 0.03 T high on average, and its root-mean-square error in a change was 0.20 T. Over amorphous metals of all sorts, those errors were 3% high and 9% for 31 densities, and 9% low and 17% for 58 Young's moduli. Nothing else was compared for such magnets. Most of those magnetisations were measured at room temperature, while the calculation is at 0 K, so an alloy that has a moment here may have a low Curie temperature, or be no ferromagnet at all. Iron alloys with Cr or Mo came out 0.25 T too high on average, and up to 0.43.", "properties": {"saturation magnetisation μ₀Mₛ": {"bar": "missed, with an error in a change of 0.20 T, against a bar of 0.15 and 0.52 for predicting no change", "least_change_taken_as_resolved": "0.21 T"}, "density": {"bar": "missed, with an error in a change of 9%, against a bar of 5.5% and 80% for predicting no change", "least_change_taken_as_resolved": "10%"}, "Young's modulus": {"bar": "missed, with an error in a change of 17% (20% among films), against a bar of 11% and 81% for predicting no change", "least_change_taken_as_resolved": "22%"}}}, "caution": "Some of these results are doubtful; see the notes after them.", "atoms_in_the_cell": {"B": 15, "Co": 5, "Fe": 73, "W": 7}, "density_g_per_cm3": 8.61, "youngs_modulus_gpa": 166.745, "mean_coordination": 12.28, "mean_bond_length_angstrom": 2.53, "formation_energy_ev_per_atom": 0.098, "bulk_modulus_gpa": 195.202, "shear_modulus_gpa": 61.41, "failures": ["The run was lost."], "structure_from_the_learned_potential": {"cubic_cell_side_angstrom": 10.421, "positions_angstrom": {"B": [[4.341, 9.993, 0.047], [8.836, 7.269, 7.854], [1.128, 1.458, 7.418], [10.087, 0.647, 6.533], [2.929, 9.432, 5.558], [9.72, 3.708, 3.37], [8.697, 8.793, 8.74], [4.765, 3.289, 0.771], [6.093, 10.068, 6.939], [5.068, 0.892, 3.915], [0.473, 4.563, 10.268], [3.742, 0.81, 9.074], [3.041, 4.139, 6.786], [5.985, 6.507, 0.137], [0.773, 0.808, 3.13]], "Co": [[7.599, 3.663, 3.236], [9.24, 8.178, 4.073], [5.579, 1.501, 7.741], [5.395, 2.399, 2.631], [3.023, 0.99, 3.087]], "Fe": [[0.081, 4.766, 4.837], [4.064, 5.981, 6.377], [9.623, 4.254, 6.956], [9.306, 5.824, 3.044], [7.476, 2.932, 7.506], [1.302, 3.247, 6.131], [7.639, 5.493, 7.735], [3.436, 5.307, 8.584], [0.81, 6.875, 4.13], [9.651, 0.049, 4.626], [6.94, 9.094, 2.926], [5.706, 1.264, 10.168], [4.728, 8.442, 6.361], [9.495, 9.872, 2.384], [9.456, 3.853, 1.344], [2.496, 10.151, 7.534], [5.533, 7.478, 1.909], [10.411, 10.317, 8.503], [3.337, 3.595, 2.466], [9.398, 1.813, 2.612], [7.711, 4.514, 5.442], [4.067, 2.988, 9.206], [6.361, 6.471, 6.059], [8.34, 7.745, 1.672], [1.199, 2.832, 3.75], [9.246, 2.456, 5.193], [9.811, 6.237, 0.503], [2.313, 9.466, 9.794], [4.088, 7.775, 10.275], [9.499, 9.189, 0.085], [1.807, 6.444, 10.052], [4.88, 6.856, 4.194], [6.25, 2.348, 5.256], [7.903, 6.902, 9.663], [5.559, 4.863, 2.169], [8.789, 3.955, 9.523], [5.371, 4.498, 4.524], [10.076, 5.734, 8.614], [4.287, 9.222, 3.825], [7.75, 0.711, 6.293], [5.412, 6.738, 8.478], [2.453, 3.883, 0.211], [0.359, 7.984, 8.538], [7.681, 0.39, 1.06], [5.28, 4.009, 7.038], [7.224, 2.841, 0.971], [9.126, 9.115, 6.705], [7.752, 0.305, 8.809], [1.537, 9.245, 3.608], [3.458, 1.453, 0.773], [9.583, 1.578, 0.003], [0.675, 7.881, 1.706], [7.34, 1.001, 3.57], [9.682, 2.142, 7.932], [0.907, 8.654, 6.057], [2.807, 7.524, 5.106], [4.848, 9.561, 8.506], [2.931, 7.729, 7.946], [6.982, 8.885, 5.25], [3.166, 2.086, 7.27], [4.454, 0.422, 5.786], [1.376, 3.805, 8.469], [4.139, 5.462, 0.461], [9.201, 6.656, 5.921], [7.601, 5.435, 1.221], [5.268, 0.008, 1.925], [7.169, 6.477, 3.69], [1.711, 1.532, 9.422], [1.125, 2.404, 1.43], [3.136, 9.241, 1.636], [6.992, 8.341, 7.651], [1.066, 0.064, 1.166], [3.674, 2.639, 4.889]], "W": [[1.123, 5.06, 2.091], [1.645, 0.887, 5.296], [6.187, 4.382, 9.603], [1.395, 5.982, 6.827], [3.067, 6.94, 2.443], [2.665, 4.954, 4.519], [6.516, 8.865, 10.331]]}}, "structure_relaxed_by_dft": {"cubic_cell_side_angstrom": 10.393, "positions_angstrom": {"B": [[4.406, 9.967, 0.024], [8.852, 7.233, 7.881], [1.123, 1.402, 7.366], [10.192, 0.515, 6.508], [2.884, 9.522, 5.394], [9.658, 3.694, 3.336], [8.649, 8.716, 8.774], [4.798, 3.304, 0.756], [6.073, 10.015, 6.916], [5.066, 0.95, 3.937], [0.517, 4.475, 10.316], [3.758, 0.764, 9.054], [2.992, 4.188, 6.693], [5.941, 6.483, 0.165], [0.778, 0.791, 3.145]], "Co": [[7.573, 3.657, 3.273], [9.128, 8.156, 4.068], [5.564, 1.467, 7.718], [5.379, 2.449, 2.67], [3.009, 1.04, 3.073]], "Fe": [[0.035, 4.781, 4.8], [4.044, 6.031, 6.404], [9.523, 4.211, 6.954], [9.271, 5.831, 3.002], [7.427, 2.869, 7.545], [1.259, 3.256, 6.097], [7.596, 5.462, 7.748], [3.451, 5.167, 8.538], [0.735, 6.954, 4.084], [9.531, 0.021, 4.61], [7.015, 9.114, 2.917], [5.772, 1.246, 10.128], [4.665, 8.454, 6.314], [9.565, 9.775, 2.367], [9.407, 3.836, 1.351], [2.53, 10.098, 7.454], [5.499, 7.522, 1.967], [0.007, 10.262, 8.522], [3.357, 3.605, 2.442], [9.381, 1.783, 2.578], [7.665, 4.49, 5.437], [4.133, 2.893, 9.172], [6.339, 6.446, 6.05], [8.365, 7.7, 1.653], [1.185, 2.875, 3.731], [9.204, 2.427, 5.183], [9.829, 6.198, 0.523], [2.326, 9.473, 9.759], [3.993, 7.739, 10.255], [9.465, 9.194, 0.103], [1.809, 6.323, 9.937], [4.875, 6.892, 4.208], [6.228, 2.375, 5.294], [7.901, 6.797, 9.668], [5.533, 4.909, 2.202], [8.775, 3.906, 9.52], [5.306, 4.518, 4.554], [10.039, 5.658, 8.631], [4.358, 9.232, 3.819], [7.72, 0.667, 6.233], [5.368, 6.71, 8.448], [2.509, 3.781, 0.152], [0.367, 7.919, 8.597], [7.724, 0.329, 1.026], [5.323, 4.09, 7.032], [7.192, 2.79, 1.045], [9.077, 9.08, 6.754], [7.734, 0.301, 8.757], [1.565, 9.223, 3.537], [3.472, 1.446, 0.799], [9.563, 1.556, 10.377], [0.909, 7.979, 1.38], [7.308, 1.074, 3.513], [9.648, 2.056, 7.879], [0.88, 8.663, 6.057], [2.765, 7.572, 5.106], [4.838, 9.489, 8.453], [2.896, 7.651, 7.99], [6.929, 8.805, 5.256], [3.134, 2.129, 7.234], [4.442, 0.46, 5.785], [1.3, 3.753, 8.442], [4.056, 5.454, 0.494], [8.982, 6.673, 5.887], [7.591, 5.369, 1.238], [5.303, 0.106, 1.938], [7.151, 6.444, 3.697], [1.721, 1.515, 9.374], [1.087, 2.461, 1.43], [3.202, 9.277, 1.652], [6.976, 8.272, 7.618], [1.113, 0.149, 1.149], [3.643, 2.675, 4.887]], "W": [[1.195, 5.089, 2.069], [1.6, 0.912, 5.252], [6.155, 4.423, 9.643], [1.358, 5.935, 6.743], [3.017, 6.894, 2.498], [2.637, 5.03, 4.508], [6.457, 8.796, 10.325]]}}, "notes_on_the_results": {"known_limit": "This method's moduli of metallic glasses are probably too high for r²SCAN, because DFT's stresses are taken along the ions' moves that a learned potential proposes. "}, "run_times": ["melt and quench on the learned potential PET-OMat-S 1.0 (with VASP's single points, to correct its pressure), 4 runs (100 atoms): 2,091 to 3,168 s each on 16 vCPUs (AMD EPYC, Intel Xeon).", "r²SCAN relaxation in VASP, 4 runs (100 atoms): 1,915 to 6,582 s each on 16 vCPUs (AMD EPYC).", "r²SCAN elastic constants in VASP, 3 runs (100 atoms): 2,634 to 3,029 s each on 16 vCPUs (AMD EPYC, Intel Xeon)."]}